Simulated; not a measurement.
{"formula": "MgAl2S4", "space_group": "Pnma", "property": "point defect", "of": {"defect": "interstitial H"}, "method": {"name": "r²SCAN supercell at one k-point, searched from several starting structures in PBEsol, corrected for its size, and set against HSE06's band edges", "program": "VASP 6.6.1, with our DFT code for the band edges and the permittivity, and pydefect 0.10.1 for the correction", "known_error": "Hydrogen's levels were 0.07 eV from measured ones on average in eight semiconductors, though in wide gaps it came out deep where a shallow state is also seen; formation energies were 0.5 eV off for Schottky and Frenkel pairs, nearly all in halides, and a like calculation of neutral oxygen vacancies was 0.8 eV off."}, "notes": ["Charges from +1 to −1 were calculated, in a supercell of 112 atoms whose images lie 13.9 Å apart. There, at one mean-value k-point, away from Γ, VASP relaxed eleven defect structures with PBEsol, and then, with r²SCAN, the best at each charge that the defect held. A relaxation stops, often at its first step in the second functional, once it is predicted to gain under 4 meV more in the first or 8 meV in the second, and that gain is counted. One that runs out of steps may have up to 50 meV left. The size correction (after Kumagai and Oba) uses a static permittivity of 9.3 to 10.1 by axis.", "Only its likeliest places were calculated, so a lower one may have been missed. Only the nearest neighbours are listed, so longer bonds may be left out. HSE06 often makes so wide a gap too narrow, by a few tenths of an eV or, in the widest, by over 2 eV, so levels may lie further from one edge or both than is given, and one just inside the true gap may be missed. The edges' error also passes into the formation energies of charged states, and of those with a shallow or localised carrier.", "The remaining notes are on the crystal's structure and ground state.", "The gap in r²SCAN is typically 20 to 30% too narrow, by our tests."], "caution": "The crystal's structure or ground state is in some doubt; see the notes after the results.", "structure": {"cell": {"a": 12.549, "b": 7.234, "c": 5.925}, "sites": [["Mg", "4c", 0.2347, 0.25, 0.4979], ["Al", "4a", 0, 0, 0], ["Al", "4c", 0.4149, 0.25, 0.91], ["S", "4c", 0.0739, 0.25, 0.7711], ["S", "4c", 0.4158, 0.25, 0.2868], ["S", "8d", 0.158, 0.5048, 0.2396]], "relaxed_in": "r²SCAN", "starting_structure": "a measured one from the Crystallography Open Database"}, "values": {"host_band_gap_eV": 4.06, "stable_charges": [1, -1], "transition_levels": [{"charges": "+1/-1", "above_valence_band_eV": 2.34, "below_conduction_band_eV": 1.72}], "formation_energy_with_fermi_level_at_valence_band_top_eV": {"+1": -0.31, "0": 2.93, "-1": 4.37}, "formation_energy_with_fermi_level_in_mid_gap_eV": 1.72, "growth_for_these_energies": {"favours_the_defect": "most", "chemical_potentials_from_elements_at_0_K_eV": {"H": -0.71}, "in_equilibrium_with": ["H₂ gas at 1000 K and 1 bar"]}}, "ground_state": {"method": "r²SCAN", "program": "our DFT code", "energy_above_hull_meV_per_atom": 0, "magnetic_order": "none"}, "notes_on_the_results": {"notes": ["Aligned by the mean electrostatic potential, HSE06's valence-band top lies 0.44 eV below r²SCAN's, and its conduction-band bottom 0.08 eV above r²SCAN's, whose gap is 3.53 eV with the supercell's settings. Unless it is said below, a deep level stays put while those edges move, so its depth changes by that edge's shift.", "The level (+1/−1) takes more than one electron at once (negative U), and there the charge 0 lies 0.90 eV higher.", "At a charge of +1, it has 1 S at 1.36 Å. At a charge of −1, it has 2 Al at 1.74 Å.", "H₂ is taken as no richer than at 1000 K and 1 bar, and all else is at 0 K. Steam and hydrogen's other gaseous compounds are counted only as solids at 0 K, so in a crystal that hydrogen reduces easily the true formation energy is higher. With the Fermi level less than 0.31 eV above the valence-band top its energy is below zero, so it would form until it had pushed the Fermi level back.", "The remaining notes are on the crystal's structure and ground state.", "Only estimates put some other structures of this formula higher, so one may still be lower. They rest on stored DFT results in ABINIT's r²SCAN, shifted by a fit to the scale of our DFT code's r²SCAN. Only the shift depends on structures that a learned potential relaxed."]}, "run_times": {"this_property": ["Our DFT code, r²SCAN single point (28 atoms, 16 k-points): 13 s on 4 vCPUs (AMD EPYC).", "Our DFT code, HSE06 single point with band energies (28 atoms, 18 k-points, bands at 4 k-points): 3.2 min on 16 vCPUs (AMD EPYC).", "Our DFT code, r²SCAN single point with band energies (28 atoms, 40 k-points, bands at 4 k-points): 18 s on 4 vCPUs (AMD EPYC).", "Our DFT code, r²SCAN DFPT Γ-point phonons, permittivity and Born charges with their ground state (28 atoms, 16 k-points, further k-points of its own for the field's response): 67 s on 16 vCPUs (AMD EPYC).", "pydefect, finite-size charge corrections, 11 runs: 2 to 4 s each on 4 vCPUs, summing to 39 s.", "Its runs, timed or not, include those on the perfect crystal, and any on an element, but not those behind its hull of competing phases."]}}